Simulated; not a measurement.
{"formula": "LiCaMnF6", "space_group": "C2/c", "property": "orbital make-up of the electronic states", "method": {"name": "r²SCAN+U (U = 1.7 eV on Mn), with Löwdin's projections of the states", "program": "our DFT code", "known_error": "In our tests on eleven compounds of Cr to Ni, VASP's U, which acts on other orbitals than our DFT code's, gave the d states 1 to 9 points more of the valence edge, in one made the lowest empty state another band's, and moved the d states' centre up by up to 0.4 eV and the anion's p down by up to 0.6 in the five where those were compared, while another choice of orbitals often changes a share by 10 to 60% of itself."}, "notes": ["Our DFT code projects the states on free atoms' orbitals, made orthogonal by Löwdin's method, and our own script averages over energy, so counts and shares are approximate.", "A shell's centre is the mean energy of the middle 80% of its filled states, over all its element's atoms, and its marks are the means around their 10% and 90% points. Its count includes its share of the bonds, so a formally empty shell has one too.", "What a shell has below the lowest energy that is counted, as in the 2s bands of N, O and F, is left out, so its count can be short.", "Energies are from the valence-band top, and states are counted down to −12 eV. A shell may have gaps between its marks, so its centre is a mean and needn't be a level. Weight in a distant band can pull a mark far out, and the centre too.", "The U lowers the filled states of the shell that it acts on and raises the empty ones, so these figures depend on its size.", "The shares of the highest filled and the lowest empty state are means over any states that are degenerate with them. Those within 0.3 eV can differ, since a flatter band nearby can outweigh that state.", "The rest of the states lies in shells that aren't named, such as most elements' outer s, or in no orbital, as between the atoms. Most metals' empty p shells aren't projected on, so their neighbours' counts and shares take in part of that weight.", "The empty d shell of Ca is projected on for the shares, and not for the counts.", "The d shell of Ca is wide enough to take in part of the neighbours' states, so its weight in the filled states can be too high.", "The remaining notes are on the crystal's structure and ground state.", "In our tests on five chlorides and bromides, the gap in r²SCAN with a U was up to 1.5 eV too narrow. We have tested no fluoride, whose gap may be several eV too narrow.", "r²SCAN+U can choose the wrong magnetic order, or give one to a crystal that really has none.", "With a U, an order of the d orbitals can distort a crystal far more than it really does."], "caution": "The crystal's structure or ground state is in some doubt; see the notes after the results.", "structure": {"cell": {"a": 4.999, "b": 9.074, "c": 9.804, "beta": 91.43}, "sites": [["Li", "4e", 0, 0.3482, 0.25], ["Ca", "4a", 0, 0, 0], ["Mn", "4e", 0, 0.6714, 0.25], ["F", "8f", 0.1486, 0.4926, 0.6396], ["F", "8f", 0.1745, 0.1765, 0.6377], ["F", "8f", 0.1961, 0.177, 0.1416]], "relaxed_in": "r²SCAN+U (U = 1.7 eV on Mn)", "starting_structure": "a calculated one from the Open Quantum Materials Database"}, "values": {"filled_shells": {"Mn 3d": {"electrons_per_atom": 4.7, "centre_eV": -3.9, "lower_mark_eV": -6.0, "upper_mark_eV": -0.9}, "F 2p": {"electrons_per_atom": 5.7, "centre_eV": -3.8, "lower_mark_eV": -5.4, "upper_mark_eV": -2.6}}, "shares_within_0.3_eV_of_the_valence_band_top_percent": {"Mn 3d": 52, "F 2p": 44, "Ca 3d": 1, "the rest": 3}, "shares_within_0.3_eV_of_the_conduction_band_bottom_percent": {"Mn 3d": 65, "F 2p": 30, "Ca 3d": 1, "the rest": 4}, "shares_of_the_highest_filled_state_percent": {"Mn 3d": 51, "F 2p": 47, "the rest": 2}, "shares_of_the_lowest_empty_state_percent": {"Mn 3d": 66, "F 2p": 28, "Ca 3d": 2, "the rest": 5}, "other_spins_edge_below_the_valence_band_top_eV": 2.43, "other_spins_edge_above_the_conduction_band_bottom_eV": 2.17, "top_and_bottom_have_opposite_spins": false}, "ground_state": {"method": "r²SCAN+U", "program": "our DFT code", "energy_above_hull_meV_per_atom": 23, "magnetic_order": "ferromagnetic", "kind_of_order_is_decided_in_this_method": false}, "notes_on_the_results": {"notes": ["The remaining notes are on the crystal's structure and ground state.", "The crystal's relaxation began in space group P-31c with 18 atoms in the primitive cell, and didn't keep that symmetry.", "The magnetic order is undecided, since the lowest states are too close to rank with confidence.", "The gap depends on the order: in r²SCAN+U and on the same k-points, another state, with opposed spins and no net moment, has a gap that is 0.09 eV wider.", "The electrons with a U may settle in several states, and this is the lowest that a search found in this cell."]}, "run_times": {"this_property": ["Our DFT code, r²SCAN+U single point with density of states, 2 runs (18 atoms, 108 k-points, 1,014-point k-mesh for the density of states, spin-polarised): 90 to 91 s each on 16 vCPUs (Intel Xeon).", "Of these, the runs added for the analysis of the shells (methods run: r²SCAN+U) used 24 vCPU-minutes.", "Of these, the runs added for the analysis of the band edges (methods run: r²SCAN+U) used 24 vCPU-minutes.", "A calculation may also rest on runs that weren't added for it."]}}